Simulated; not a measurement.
{"defect": "a vacancy of O", "passivant": "F", "place": "2.6 Å into the amorphous Al₂O₃ from interface 1, amorphous Al₂O₃ under amorphous SiO₂", "stack": "amorphous Al₂O₃ on amorphous SiO₂", "series": ["the passivants of one O vacancy (at O194, a vacancy of O) in a stack of amorphous Al₂O₃ on amorphous SiO₂, by the passivant", "F at the O vacancy of amorphous Al₂O₃ in a stack of amorphous Al₂O₃ on amorphous SiO₂, by its depth at interface 1, amorphous Al₂O₃ under amorphous SiO₂"], "model": "The clean cell has 235 atoms and is 11.0 × 11.0 Å in the plane. It repeats 11 Å of amorphous Al₂O₃ and 13 Å of amorphous SiO₂, with no vacuum. The periodic stack has 11 Å of amorphous Al₂O₃ and 13 Å of amorphous SiO₂, with two abrupt interfaces and no hydrogen. Both glasses were melted and quenched together, with walls to keep their cations from mixing, on the learned potential NEP89, and then annealed on the learned potential PET-MAD, while a restraint kept the layers from polarising along the normal. This one was chosen from 8 that r²SCAN relaxed, by their energies, gaps, built-in fields and odd coordinations. r²SCAN aged it by keeping whichever of 140 local disturbances lowered it, and relaxed its atoms and its period at a fixed area. It is one model of many possible local structures.", "method": "Plane-wave PAW DFT in our DFT code, with waves that fade out about a cutoff of 510 eV and end at 561, the one k-point (¼, ¼, ¼) and 0.01 eV of Gaussian smearing. The meta-GGA r²SCAN and the screened hybrid HSE06 each relaxed all the atoms, at a fixed lattice. The learned potential PET-MAD, which knows no charge, relaxed 96 starts of the bare defect and 44 with the passivant, and proposed their forms. Rough neutral single points, and then the relaxed states' orbitals, suggested which charges could be stable with the Fermi level between about -0.2 and 5.7 eV on HSE06's scale below. No charge past ±4 was tried, nor past ±2 in a cell that differs from the clean one only by an O atom or an added H. r²SCAN relaxed the likeliest forms, and any that were built by rule, with the charge +2, +1, 0, −1 or −2 when bare and +3, +2, +1, 0 or −1 with the passivant. In each charge that the bare defect or the passivated one held, it also relaxed any new form among the lowest two that another learned potential found from those forms and 32 or more distortions. For the bare and the passivated defect that search had two rounds, whose starts and forms are counted together, repeats included. The second had more and other distortions, and handed up to twice as many forms to r²SCAN. HSE06 relaxed the lowest of them, and further starts. Each charge's lowest state was then solved again with a free spin and a search for lower electronic states. A charge counts only if it stays at the defect, and its periodic images are removed by this study's own solution of Komsa and Pasquarello's model for layered dielectrics. The single points are only of the charges that HSE06 holds. So small a cell can't show a shallow level. A layer's band edges are calculated apart, in the same functional on a k-mesh, and lined up by the potential at its inner atoms. They are the bulk material's, and lack a thin layer's confinement, though a monolayer's are those of the lone sheet. A crystal's have r²SCAN's shift from spin–orbit coupling, which nothing else has, and a glass's lie in the tails of its bands. No energy has vibrations or temperature.", "known_errors": "Against 10 measured activation energies of H₂'s reaction with dangling bonds and of the H's loss, with zero-point terms, HSE06 was 0.35 eV off on average (16% of their size). That missed our marks, but beat predicting no change between like cases. The others' mean misses were: HISS 0.36 eV (17%), r²SCAN 0.39 eV (18%). At the Si and Ge of a channel, its barriers counted from H₂ in the gas were on average 0.33 eV too low (21%), and its energies to free an H atom 0.48 eV too high (18%). Some of the measured barriers count from H₂ dissolved in the oxide, which could move that first error by 0.1 eV (6%) either way. Those are all in Si, SiGe, SiC or SiO₂, and no other material's, passivant's or step's energy was checked. r²SCAN's anharmonic X–H stretches were on average 2.6% from 12 measured ones, some of them on free surfaces. That failed our check, as it did no better between like cases than predicting no change. Against 10 measured levels of dangling bonds at Si and SiC under SiO₂, HSE06 was 0.58 eV off on average (28% of the gap). That failed our check, as it did no better between like cases than predicting no change. On Si its +1/0 levels were on average 0.31 eV too low (28%), and its 0/−1 levels 0.13 eV too high (12%). On SiC those of a C adatom over a second-layer C, which may not be the measured centre, were 2.01 eV too high (62%). Against 46 measured levels of main-group defects in bulk crystals, placed in the middle of such stacks' channels, HSE06 gave a value for 43, and was 0.13 eV off on average (7% of the gap). That missed our marks, but beat predicting no change between like cases. Against 24 measured levels of transition metals placed likewise, HSE06 was 0.18 eV off on average (13% of the gap). That passed our check. Against 9 measured levels in insulators, which are less surely assigned, HSE06 gave a value for 7, and was 0.54 eV off on average (8% of the insulator's calculated gap), mostly too low. That missed our marks, but beat predicting no change between like cases. Against 36 measured valence offsets at insulators, HSE06 was 0.73 eV off on average (36% of their size), mostly too low. That missed our marks, but beat predicting no change between like cases. HSE06's isotropic hyperfine couplings were a median of 22% from 9 measured ones. That missed our marks, but beat predicting no change between like cases. A 4×4 k-mesh moved r²SCAN's formation energies of seven defects by up to 0.03 eV (about 1%) in a stack on Si that is 12 Å wide, and a Si vacancy's by 0.18 eV (about 5%) in one of 11 Å. The search for forms had one round unless the method says two, and it can miss a lower one, above all in a glass. After one round, a harder search put some charge over 0.1 eV lower in r²SCAN in 18 of 70 random defects, by 0.55 eV on average (19% of those formation energies) and up to 1.3. After two, a third round did so in 8 of 50 others, by 0.47 eV on average (23% of those formation energies) and up to 1.0. A state with fewer than two unpaired electrons had our DFT code's light search for lower electronic states, and its standard one lowered none of 180 such states. In 139 defects, VASP's r²SCAN levels on the same structures differed by 0.02 eV on average (0.8% of the first layer's HSE06 gap). In 73 cases drawn at random, a wider search from another seed found a passivated form over 0.1 eV lower in r²SCAN for 21, by up to 3.44 eV (74% of its binding energy). In 69 cases, VASP's r²SCAN binding energy on the same structures differed by 0.03 eV on average (0.5%).", "notes": ["The lone interstitial: In HSE06's charge −1 it brings the new bonds Al5–O89, Al15–O217, Al26–O188, Al30–F236, Al38–O81, Al44–F236 and Al51–O191. Charge +1 is lower in part of the gap, with holes in a new bond between two of the stack's anions beside the F.", "Bare: In r²SCAN charge +2 lies 0.91 eV lower, by its relaxation alone, once the defect has moved to a site nearby, which isn't counted here.", "Bare: No vacancy was annealed. An ionic glass can close up around an ionised one, so charge +2 may reach lower forms, which would raise its levels. In two bulk cells of amorphous IGZO, anneals gained 0.5 to 0.9 eV, though much of that may have been the glass's own ageing.", "Bare: A level within about 1 eV of an edge of amorphous Al₂O₃ may be that of a carrier which the glass traps by itself, beside the defect.", "Bare: At a level outside the gap of amorphous Al₂O₃, one of the two charges would in time give its carrier to those bands. It stays at the defect here, since this thin cell's gap is wider or its own atoms hold it.", "With the passivant: In HSE06 these atoms have left their sites in the clean stack, by up to 1.9 Å: in charge −1, F236. The energies and levels of such a charge include that rearrangement.", "With the passivant: In HSE06's charge −1 the stack has rebonded well beyond the defect, and an atom over 5 Å away has moved by over 1 Å. Its energy and levels include that rearrangement.", "With the passivant: A level within about 1 eV of an edge of amorphous Al₂O₃ may be that of a carrier which the glass traps by itself, beside the defect."], "conventions": "Edges, levels and orbitals count from each functional's own valence edge of amorphous Al₂O₃, where that layer comes nearest to the bare defect, though a lone interstitial inside that layer counts from the edge at its own place. A built-in field makes that edge vary with depth, which moves any energy that changes the charge. A binding energy is what it takes to remove the passivant, and a reaction energy is negative where passivation gives energy off. An energy at an edge or at mid-gap has the Fermi level there in amorphous Al₂O₃, and each defect in its lowest held charge. Atoms keep their numbers in the clean stack, added ones follow those, and z runs across the layers. Each near atom is at its periodic image nearest the defect, so a bond may cross the cell's edge. An IAO charge is an atom's charge in our DFT code's intrinsic atomic orbitals.", "band_edges_eV": {"HSE06": {"amorphous Al₂O₃": {"valence": 0.0, "conduction": 5.44}, "amorphous SiO₂": {"valence": -0.52, "conduction": 6.95}}, "HISS": {"amorphous Al₂O₃": {"valence": 0.0, "conduction": 6.51}, "amorphous SiO₂": {"valence": -0.51, "conduction": 8.03}}, "TASK": {"amorphous Al₂O₃": {"valence": 0.0, "conduction": 6.12}, "amorphous SiO₂": {"valence": -0.52, "conduction": 7.98}}, "r²SCAN": {"amorphous Al₂O₃": {"valence": 0.0, "conduction": 4.37}, "amorphous SiO₂": {"valence": -0.51, "conduction": 5.85}}}, "binding_energy_eV": {"against a free F atom": {"with both in charge +1": {"HSE06": 6.61, "HISS": 6.78}, "with both in charge 0": {"HSE06": 5.42, "HISS": 5.59, "r²SCAN": 5.87}, "with both in charge −1": {"HSE06": 7.2, "HISS": 7.34, "r²SCAN": 7.42}, "at the conduction edge": {"r²SCAN": 6.74}}}, "effect on the gap of amorphous Al₂O₃": {"bare, it has a deep level in the gap; with the passivant, it has a deep level in the gap": ["HSE06", "HISS", "TASK", "r²SCAN"]}, "lowest_held_charges_as_the_Fermi_level_rises_through_that_gap": {"passivated": {"HSE06": ["+1", "−1"], "HISS": ["+1", "−1"], "TASK": ["+1", "−1"], "r²SCAN": ["+1", "−1"]}}, "charge_transition_levels_eV": {"bare": {"+1/0": {"HSE06": 3.88, "HISS": 4.68, "TASK": 3.44, "r²SCAN": 3.11}, "0/−1, which are never the lowest together in HSE06": {"HSE06": 5.98, "HISS": 6.83, "TASK": 5.39, "r²SCAN": 5.05}, "0/−2": {"HSE06": 5.45, "HISS": 6.33, "TASK": 5.0, "r²SCAN": 4.59}, "−1/−2, which are never the lowest together in HSE06": {"HISS": 5.84, "TASK": 4.61, "r²SCAN": 4.14}}, "passivated": {"+1/0, which are never the lowest together in HSE06": {"HSE06": 5.07, "HISS": 5.87, "TASK": 4.74, "r²SCAN": 4.09}, "+1/−1": {"HSE06": 4.64, "HISS": 5.47, "TASK": 4.5, "r²SCAN": 3.79}, "0/−1, which are never the lowest together in HSE06": {"HSE06": 4.21, "HISS": 5.07, "TASK": 4.26, "r²SCAN": 3.5}}}, "agreement_of_the_functionals": {"spread_of_the_binding_energy_at_mid-gap": "0.35 eV, or 5% of HSE06's binding energy", "all_give_the_reaction_with_the_elements_one_sign": true}, "bare_at_mid-gap_in_HSE06": [{"charge": "+2", "net_spin_moment_mu_B": 0, "atoms": [{"atom": "Al13", "bonds_angstrom": {"O224": 1.692, "O218": 1.696, "O96": 1.709}, "bond_angles_degrees": [97.6, 118.1, 121.8], "iao_charge": 1.48, "iao_charge_in_the_clean_stack": 1.37}, {"atom": "Al2", "bonds_angstrom": {"O54": 1.736, "O112": 1.759, "O62": 1.784, "O110": 1.848}, "bond_angles_degrees": [97.5, 100.1, 103.8, 112.4, 112.9, 129.9], "iao_charge": 1.37, "iao_charge_in_the_clean_stack": 1.37}, {"atom": "Al30", "bonds_angstrom": {"O177": 1.729, "O175": 1.781, "O60": 1.792, "O96": 1.831}, "bond_angles_degrees": [95.2, 96.4, 109.5, 112.7, 119.2, 124.2], "iao_charge": 1.36, "iao_charge_in_the_clean_stack": 1.33}], "distances_across_the_defect_angstrom": {"Al13–Al30": 3.19, "Al13–Al2": 4.38, "Al2–Al30": 4.97}, "new_bonds_angstrom": {"Al2–O110": 1.85}, "largest_move_of_a_host_atom_angstrom": {"within 5 Å": 1.16, "beyond": 0.24}, "localised_orbitals": [{"eV": 3.69, "spin": "both", "filling": 0.0, "share_on_the_near_atoms": 0.77, "largest_shares": {"Al13": 0.49, "O96": 0.07}}], "included_correction_for_periodic_images_eV": 0.56}], "passivated_in_HSE06": [{"charge": "+1", "net_spin_moment_mu_B": 0, "atoms": [{"atom": "F236", "bonds_angstrom": {"Al13": 1.662}, "iao_charge": -0.54}, {"atom": "Al37", "bonds_angstrom": {"O101": 1.684, "O221": 1.784, "O99": 1.818, "O100": 1.846}, "bond_angles_degrees": [84.5, 93.7, 94.9, 122.4, 124.4, 126.3], "iao_charge": 1.39, "iao_charge_in_the_clean_stack": 1.35}, {"atom": "O197", "bonds_angstrom": {"Si155": 1.632, "Al27": 1.721}, "bond_angles_degrees": [162.4], "iao_charge": -0.94, "iao_charge_in_the_clean_stack": -0.89}], "new_bonds_angstrom": {"Al2–O110": 1.88, "Al3–O74": 2.13, "Al13–F236": 1.66, "Al18–O92": 2.18}, "broken_bonds_angstrom": {"Al37–O197": 2.94}, "largest_move_of_a_host_atom_angstrom": {"within 5 Å": 1.1, "beyond": 0.5}, "included_correction_for_periodic_images_eV": 0.12, "near_atoms_angstrom": {"F236": [-0.55, 0.41, -0.6], "Al2": [-1.98, 0.44], "Al13": [-0.88, 0.03], "O54": [1.15, -1.02, 1.59], "O62": [-1.35, -2.01, -0.36], "O224": [-0.75, 1.69, 1.76], "O112": [1.48, -2.15, -0.83], "O177": [1.53, 0.52, -2.27], "O96": [0.32, 2.93, -0.76], "O178": [-2.96, 0.22, 1.07], "Al52": [-2.8, -1.42, 0.51], "Al19": [2.22, -1.05, -2.05], "Al30": [1.56, 2.19, -1.83], "Si156": [0.64, -0.76, 3.11], "Al34": [-1.5, -1.93, -2.18], "O166": [-0.94, -1.09, 2.99], "O57": [1.79, 2.21, 1.77], "Al27": [4.88, 1.38, -7.47], "O221": [4.32, 3.04, -7.79], "O197": [-5.47, 1.02, -9.02], "O100": [-4.52, 3.85, -9.1], "Al37": [4.65, 3.8, -9.37], "O99": [4.69, 5.5, -8.72], "Si155": [-5.0, 0.22, -10.37], "O101": [3.97, 3.31, -10.83]}}, {"charge": "0", "net_spin_moment_mu_B": 1, "atoms": [{"atom": "F236", "bonds_angstrom": {"Al2": 1.821, "Al13": 2.004}, "bond_angles_degrees": [155.1], "iao_charge": -0.52}, {"atom": "Al13", "bonds_angstrom": {"O224": 1.835, "O96": 1.84, "O218": 1.899, "F236": 2.004}, "bond_angles_degrees": [80.8, 81.7, 99.1, 99.7, 103.6, 156.9], "iao_charge": 0.99, "iao_charge_in_the_clean_stack": 1.37}, {"atom": "Al37", "bonds_angstrom": {"O101": 1.688, "O221": 1.78, "O99": 1.814, "O100": 1.849}, "bond_angles_degrees": [84.4, 93.4, 95.4, 122.0, 124.1, 126.8], "iao_charge": 1.38, "iao_charge_in_the_clean_stack": 1.35}, {"atom": "O197", "bonds_angstrom": {"Si155": 1.63, "Al27": 1.725}, "bond_angles_degrees": [162.0], "iao_charge": -0.94, "iao_charge_in_the_clean_stack": -0.89}], "new_bonds_angstrom": {"Al2–O110": 2.02, "Al2–F236": 1.82, "Al3–O74": 2.15, "Al13–F236": 2.0, "Al18–O92": 2.17, "Al22–O54": 2.18}, "broken_bonds_angstrom": {"Al37–O197": 2.95}, "largest_move_of_a_host_atom_angstrom": {"within 5 Å": 0.9, "beyond": 0.52}, "hirshfeld_spins": {"Al13": 0.47}, "hyperfine_couplings_MHz": [{"atom": "Al13", "isotope": "Al-27", "isotropic": 1299.5, "principal_values": [1264.1, 1264.7, 1369.6]}, {"atom": "F236", "isotope": "F-19", "isotropic": 561.0, "principal_values": [508.6, 511.4, 662.9]}, {"atom": "O218", "isotope": "O-17", "isotropic": -83.7, "principal_values": [-99.1, -76.2, -75.7]}, {"atom": "O96", "isotope": "O-17", "isotropic": -84.4, "principal_values": [-94.9, -79.4, -79.0]}], "localised_orbitals": [{"eV": 4.04, "spin": "up", "filling": 1.0, "share_on_the_near_atoms": 0.67, "largest_shares": {"Al13": 0.48, "O218": 0.08}}], "included_correction_for_periodic_images_eV": 0.0}, {"charge": "−1", "net_spin_moment_mu_B": 0, "atoms": [{"atom": "F236", "bonds_angstrom": {"Al2": 1.717, "Al52": 2.054}, "bond_angles_degrees": [120.3], "iao_charge": -0.5}, {"atom": "Al2", "bonds_angstrom": {"F236": 1.717, "O112": 1.757, "O54": 1.77, "O110": 1.81}, "bond_angles_degrees": [100.5, 103.7, 105.2, 113.4, 113.6, 118.0], "iao_charge": 1.4, "iao_charge_in_the_clean_stack": 1.37}, {"atom": "O62", "bonds_angstrom": {"Al34": 1.755, "Al52": 1.82, "Al6": 1.872}, "bond_angles_degrees": [100.5, 110.9, 148.6], "iao_charge": -0.91, "iao_charge_in_the_clean_stack": -0.9}, {"atom": "Al5", "bonds_angstrom": {"O87": 1.751, "O79": 1.766, "O89": 1.8, "O100": 1.832}, "bond_angles_degrees": [99.2, 108.3, 109.5, 110.1, 114.0, 114.7], "iao_charge": 1.38, "iao_charge_in_the_clean_stack": 1.37}, {"atom": "O99", "bonds_angstrom": {"Al37": 1.718, "Al3": 1.781, "Al14": 1.979}, "bond_angles_degrees": [94.1, 96.5, 139.9], "iao_charge": -0.95, "iao_charge_in_the_clean_stack": -0.92}, {"atom": "Al29", "bonds_angstrom": {"O230": 1.734, "O185": 1.759, "O217": 1.767, "O111": 1.79}, "bond_angles_degrees": [91.2, 103.5, 105.0, 105.5, 108.3, 137.9], "iao_charge": 1.35, "iao_charge_in_the_clean_stack": 1.32}, {"atom": "O123", "bonds_angstrom": {"Al27": 1.788, "Al41": 1.829, "Al16": 1.988}, "bond_angles_degrees": [93.3, 93.9, 115.7], "iao_charge": -0.9, "iao_charge_in_the_clean_stack": -0.9}, {"atom": "Al36", "bonds_angstrom": {"O191": 1.76, "O72": 1.776, "O81": 1.826, "O73": 1.83}, "bond_angles_degrees": [86.4, 94.6, 105.1, 106.3, 113.6, 146.3], "iao_charge": 1.32, "iao_charge_in_the_clean_stack": 1.32}], "new_bonds_angstrom": {"Al2–O110": 1.81, "Al2–F236": 1.72, "Al3–O74": 2.06, "Al5–O89": 1.8, "Al6–O62": 1.87, "Al14–O99": 1.98, "Al16–O123": 1.99, "Al18–O92": 2.0, "Al22–O54": 2.19, "Al33–O113": 2.22, "Al51–O73": 1.94, "Al52–F236": 2.05}, "broken_bonds_angstrom": {"Al2–O62": 3.01, "Al5–O99": 3.07, "Al29–O123": 2.54, "Al37–O197": 2.96}, "largest_move_of_a_host_atom_angstrom": {"within 5 Å": 1.43, "beyond": 1.02}, "localised_orbitals": [{"eV": 2.87, "spin": "both", "filling": 1.0, "share_on_the_near_atoms": 0.44, "largest_shares": {"Al13": 0.36, "Al33": 0.14, "Al45": 0.07, "O218": 0.06}}], "included_correction_for_periodic_images_eV": -0.03}], "higher_forms_with_the_passivant": {"charge +1": {"r²SCAN": [{"eV_higher": 0.03, "net_spin_moment_mu_B": 0, "new_bonds_angstrom": {"Al2–O110": 1.89, "Al13–F236": 1.67, "Al18–O92": 2.21}}, {"eV_higher": 0.11, "net_spin_moment_mu_B": 0, "new_bonds_angstrom": {"Al2–O110": 2.01, "Al2–O166": 2.16, "Al2–F236": 1.94, "Al4–O196": 2.22, "Al13–O178": 1.9, "Al13–F236": 1.84, "Al18–O92": 2.25, "Al22–O54": 2.17}, "broken_bonds_angstrom": {"Al4–O178": 2.9}}, {"eV_higher": 0.91, "net_spin_moment_mu_B": 0, "new_bonds_angstrom": {"Al2–O110": 1.88, "Al3–O74": 2.11, "Al6–O62": 2.03, "Al13–F236": 1.68, "Al18–O92": 2.16, "Al52–O77": 1.88}, "broken_bonds_angstrom": {"Al8–O77": 2.8, "Al8–O116": 2.49, "Al36–O175": 2.34, "Al37–O197": 2.96, "Al52–O62": 3.02}}]}, "charge 0": {"r²SCAN": [{"eV_higher": 0.25, "net_spin_moment_mu_B": 1, "new_bonds_angstrom": {"Al2–O110": 1.82, "Al2–F236": 1.72, "Al3–O74": 2.05, "Al5–O89": 1.8, "Al6–O62": 1.89, "Al14–O99": 1.96, "Al16–O123": 1.99, "Al18–O92": 2.02, "Al22–O54": 2.17, "Al33–O113": 1.98, "Al44–O175": 2.2, "Al51–O73": 1.96, "Al52–F236": 2.07}, "broken_bonds_angstrom": {"Al2–O62": 3.07, "Al5–O99": 3.07, "Al29–O123": 2.48, "Al36–O175": 2.88, "Al37–O197": 3.02}}, {"eV_higher": 0.34, "net_spin_moment_mu_B": 1, "new_bonds_angstrom": {"Al2–O110": 1.89, "Al3–O74": 2.11, "Al6–O62": 1.96, "Al13–F236": 1.65, "Al18–O92": 2.1, "Al22–O54": 2.2}, "broken_bonds_angstrom": {"Al2–O62": 2.77, "Al37–O197": 2.98}}]}}, "charges_tried_and_not_held_with_the_passivant": {"r²SCAN": {"+3": "a hole lay in the stack's own filled states, wholly or in part", "+2": "a hole lay in the stack's own filled states, wholly or in part"}}, "run_times": ["r²SCAN relaxation in our DFT code, 55 runs (234 to 236 atoms): 40 to 799 s each on 16 vCPUs (AMD EPYC, AMD EPYC 9755, Intel Xeon, Intel Xeon 6975P-C).", "search of the defect's forms with the learned potential PET-MAD, 6 runs (234 to 236 atoms): 280 to 686 s each on 16 vCPUs (AMD EPYC, Intel Xeon).", "r²SCAN single point with a search for lower states in our DFT code, 12 runs (234 to 236 atoms): 67 to 268 s each on 16 vCPUs (AMD EPYC, Intel Xeon).", "r²SCAN rough single points on the proposed forms in our DFT code, 13 runs (234 to 236 atoms): 33 to 163 s each on 16 vCPUs (AMD EPYC, Intel Xeon).", "relaxations with a learned potential, and not DFT, 21 runs (234 to 236 atoms): 5 to 22 s each on one shared H100.", "HSE06 relaxation in our DFT code (235 atoms): 16 s on one H200.", "HSE06 single point with a search for lower states in our DFT code (235 atoms): 25 s on one H200.", "HSE06 relaxation in our DFT code, 8 runs (234 to 236 atoms): 241 to 976 s each on 16 vCPUs (AMD EPYC, Intel Xeon).", "HSE06 single point with a search for lower states in our DFT code, 8 runs (234 to 236 atoms): 659 to 1,206 s each on 16 vCPUs (AMD EPYC, Intel Xeon).", "HISS single point with a search for lower states in our DFT code, 5 runs (234 atoms): 616 to 866 s each on 16 vCPUs (AMD EPYC, Intel Xeon).", "HISS single point with a search for lower states in our DFT code (235 atoms): 36 s on one H200.", "TASK single point with a search for lower states in our DFT code, 6 runs (234 to 235 atoms): 71 to 263 s each on 16 vCPUs (AMD EPYC, Intel Xeon).", "r²SCAN relaxation in our DFT code, 20 runs (235 atoms): 10 to 21 s each on one H100.", "r²SCAN single point with a search for lower states in our DFT code, 3 runs (235 atoms): 10 to 13 s each on one H100.", "HSE06 relaxation in our DFT code, 3 runs (235 atoms): 14 to 24 s each on one H100.", "HSE06 single point with a search for lower states in our DFT code, 3 runs (235 atoms): 25 to 28 s each on one H100.", "HISS single point with a search for lower states in our DFT code, 3 runs (235 atoms): 38 to 41 s each on one H100.", "TASK single point with a search for lower states in our DFT code, 3 runs (235 atoms): 10 to 12 s each on one H100."]}